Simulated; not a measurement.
{"formula": "Ag2AsPSe4", "space_group": "P1", "property": "electronic permittivity and Born charges", "method": {"name": "HSE06 perturbation theory, with the ions held, on the structure from r²SCAN+rVV10", "program": "dft", "known_error": "In our tests of HSE06 on 19 crystals without moments, the electronic permittivity was typically 2% from the measured one, and at worst 35% too low."}, "notes": ["The indices and the reflectance, at normal incidence, hold well below the gap and above the vibrations, and the polarisability is by Clausius and Mossotti's relation. A single permittivity is a mean over directions, and the single index and the reflectance follow from the mean electronic permittivity. The principal indices are listed lowest first, and the birefringence is their spread.", "Tensors have x along a and y in the plane of a and b, and a Born tensor is that of the atom at its site's listed position, with a row for each direction of the field. An element's sites are numbered in the structure's order.", "The structure's stability wasn't tested in HSE06.", "The remaining notes are on the crystal's structure and ground state.", "r²SCAN+rVV10 puts Cu's and Ag's filled d levels too high, so such a compound's gap is typically 0.6 to 1.1 eV too narrow, and can close."], "caution": "Some of these results are doubtful; see the notes after them.", "values": {"electronic_permittivity": 7.41, "refractive_index": 2.72, "principal_refractive_indices": [2.478, 2.804, 2.867], "birefringence": 0.389, "reflectance_below_the_gap": 0.214, "electronic_polarisability_Å3_per_formula_unit": 33.3, "electronic_permittivity_tensor": [[7.3, -0.98, -0.11], [-0.98, 6.97, 0.1], [-0.11, 0.1, 7.95]], "born_charges_e": [{"site": "Ag1", "mean": 0.87, "tensor": [[1.04, 0.14, -0.39], [0.03, 0.81, 0.31], [-0.4, 0.21, 0.75]]}, {"site": "Ag2", "mean": 0.88, "tensor": [[0.84, -0.01, 0.39], [0.14, 1.03, -0.32], [0.3, -0.33, 0.77]]}, {"site": "As", "mean": 1.73, "tensor": [[1.77, -0.74, 0.23], [-1.1, 1.91, 0.07], [-0.08, 0.78, 1.5]]}, {"site": "P", "mean": 1.24, "tensor": [[1.63, -1.09, -0.18], [-0.81, 0.95, 0.25], [0.63, -0.03, 1.13]]}, {"site": "Se1", "mean": -0.8, "tensor": [[-1.16, 0.07, 0.02], [0.46, -0.47, -0.13], [-0.32, -0.13, -0.77]]}, {"site": "Se2", "mean": -0.95, "tensor": [[-0.58, 0.56, -0.14], [0.15, -1.25, -0.04], [-0.08, -0.34, -1.03]]}, {"site": "Se3", "mean": -1.49, "tensor": [[-1.58, 0.91, 0.49], [0.25, -1.6, -0.52], [0.27, -0.37, -1.28]]}, {"site": "Se4", "mean": -1.48, "tensor": [[-1.97, 0.17, -0.42], [0.88, -1.38, 0.39], [-0.32, 0.2, -1.08]]}]}, "structure": {"cell": {"a": 5.795, "b": 5.79, "c": 6.183, "alpha": 90.95, "beta": 91.35, "gamma": 99.41}, "sites": [["Ag", "1a", 0, 0, 0], ["Ag", "1a", -0.0169, 1.0108, 0.4965], ["As", "1a", 0.3582, 0.618, 0.8109], ["P", "1a", 0.5884, 0.3524, 0.3123], ["Se", "1a", 0.2408, 0.4038, 0.1378], ["Se", "1a", 0.3958, 0.2453, 0.6279], ["Se", "1a", 0.6195, 0.9776, 0.2375], ["Se", "1a", 0.9596, 0.6384, 0.7433]], "relaxed_in": "r²SCAN+rVV10", "starting_structure": "a calculated one from the Alexandria database"}, "ground_state": {"method": "r²SCAN+rVV10", "program": "dft", "energy_above_hull_meV_per_atom": 87, "magnetic_order": "none"}, "notes_on_the_results": {"notes": ["Those differ slightly, which adds to the error of any difference between the runs, and can by itself fail a check.", "The field's first k-mesh was too coarse, so HSE06's response is from a finer one."]}, "run_times": {"this_property": ["HSE06 single point (8 atoms, 3×3×3 k-mesh): 20 s on 16 vCPUs (Intel Xeon).", "HSE06 DFPT permittivity and Born charges with their ground state (8 atoms, 3×3×3 k-mesh): 13 min on 16 vCPUs (Intel Xeon).", "r²SCAN DFPT permittivity and Born charges with their ground state (8 atoms, 3×3×3 k-mesh): 73 s on 16 vCPUs (Intel Xeon).", "r²SCAN DFPT permittivity and Born charges with their ground state (8 atoms, 90 k-points, further k-points of its own for the field's response): 62 s on 16 vCPUs (Intel Xeon).", "HSE06 DFPT permittivity and Born charges with their ground state (8 atoms, 90 k-points, further k-points of its own for the field's response): 7.2 min on 32 vCPUs (Intel Xeon).", "Together these used 7.9 vCPU-hours."]}}